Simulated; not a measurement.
{"formula": "CsAg2Br2F", "space_group": "P2_1/m", "property": "effective masses", "method": {"name": "r²SCAN+rVV10 without spin–orbit coupling or phonons, as the bare bands' conductivity masses, averaged over each edge's carriers at 300 K", "program": "The DFT code and BoltzTraP2 26.3.1", "known_error": "In our tests against HSE06 with spin–orbit coupling, r²SCAN's mean masses were 8% off for the electrons of 12 semiconductors and 13% off for the holes of nine, which were mostly too light."}, "notes": ["A carrier's mass is the harmonic mean over directions.", "The distance to the next band is the least at one k-point, among the states within 0.1 eV of the edge.", "Coordinates of k are in the reciprocal axes of the conventional cell.", "The remaining notes are on the crystal's structure and ground state.", "r²SCAN+rVV10 puts Cu's and Ag's filled d levels too high, so such a compound's gap is typically 1 to 2 eV too narrow, and can close."], "caution": "The crystal's structure or ground state is in some doubt; see the notes after the results.", "structure": {"cell": {"a": 6.961, "b": 6.273, "c": 7.018, "beta": 101.04}, "sites": [["Cs", "2e", 0.1727, 0.25, 0.1617], ["Ag", "4f", 0.3155, 0.5128, 0.6563], ["Br", "2e", 0.6477, 0.25, 0.0192], ["Br", "2e", 0.9918, 0.25, 0.6405], ["F", "2e", 0.4719, 0.25, 0.5001]], "relaxed_in": "r²SCAN+rVV10", "starting_structure": "a calculated one from the Alexandria database"}, "values": {"electron_mass_mₑ": 0.35, "electron_masses_by_direction_mₑ": {"at 19° from the normal to the ab plane": 0.32, "at 19° from a": 0.34, "along b": 0.39}, "electron_density_of_states_mass_mₑ": 0.34, "effective_density_of_conduction_states_at_300_K_per_cm3": 5e+18, "conduction_bottom_at": "Γ", "distance_to_the_next_conduction_band_eV": 2.58, "hole_mass_mₑ": 1.7, "hole_masses_by_direction_mₑ": {"at 4° from [10−1]": 1.3, "along b": 1.8, "at 3° from [101]": 2.1}, "hole_density_of_states_mass_mₑ": 2.5, "effective_density_of_valence_states_at_300_K_per_cm3": 9.9e+19, "valence_top_at": "near k = (0.23, 0, 0.23)", "distance_to_the_next_valence_band_eV": 0.25}, "ground_state": {"method": "r²SCAN+rVV10", "program": "dft", "energy_above_hull_meV_per_atom": 35, "magnetic_order": "none"}, "notes_on_the_results": {"notes": ["The remaining notes are on the crystal's structure and ground state.", "The crystal's relaxation moved far from the starting structure."]}, "run_times": {"this_property": ["r²SCAN+rVV10 single point with band energies, 6 runs (12 atoms, 36 k-points): from 8 s to 34 s (both of those: bands at 320 k-points) on 16 vCPUs, summing to 97 s.", "r²SCAN+rVV10 single point with band energies (12 atoms, 36 k-points, bands at 1 k-point): 9 s on 4 vCPUs (Intel Xeon).", "BoltzTraP2, band interpolation and Boltzmann transport (12 atoms, 5 bands, 645 irreducible k-points): 21 s on 4 vCPUs (Intel Xeon).", "Together these used 28 vCPU-minutes."]}}